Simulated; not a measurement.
{"formula": "La4O4Se3", "space_group": "Amm2", "property": "quasiparticle band gap", "method": {"name": "G₀W₀ from r²SCAN with the DFT code's correction for the incomplete basis and the self-energy's off-diagonal terms, without phonons or spin–orbit coupling, but for the values that name the coupling", "program": "The DFT code, with the basis correction and the off-diagonal terms from", "known_error": "In our tests on 3 compounds of La or Th, G₀W₀ from r²SCAN with the basis correction and the off-diagonal terms missed 3 measured band gaps by 0.4 eV on average (by 7% in the median) and by 0.6 at worst, and was always too wide. Spin–orbit coupling was included in those tests."}, "notes": ["For the gap with spin–orbit coupling, each band edge is moved as the coupling moves it in r²SCAN.", "Coordinates of k are in the reciprocal axes of the conventional cell."], "structure": {"cell": {"a": 8.57, "b": 4.107, "c": 13.242}, "sites": [["La", "2a", 0, 0, 0], ["La", "2b", 0.5, 0, 0.0174], ["La", "4c", 0.2368, 0, 0.6844], ["O", "2a", 0, 0, 0.5864], ["O", "2b", 0.5, 0, 0.6148], ["O", "4c", 0.2439, 0, 0.0892], ["Se", "2a", 0, 0, 0.3105], ["Se", "4c", 0.3549, 0, 0.3568]], "relaxed_in": "r²SCAN", "starting_structure": "a measured one from the Crystallography Open Database"}, "values": {"band_gap_eV": 2.62, "gap_type": "indirect, but nearly direct", "valence_top_at": "near k = (0.5, 0.33, 0.92)", "conduction_bottom_at": "zone-boundary point k = (0.5, 0, 0)", "least_direct_gap_eV": 2.66, "least_direct_gap_at": "zone-boundary point k = (0.5, 0, 0)", "numerical_error_eV": 0.27, "quasiparticle_weight_at_valence_top": 0.76, "quasiparticle_weight_at_conduction_bottom": 0.77, "gap_between_the_same_states_in_r²SCAN_eV": 1.79, "gap_between_the_same_states_with_bare_exchange_eV": 7.8, "band_gap_with_spin_orbit_eV": 2.61, "valence_top_with_spin_orbit_at": "near k = (0.5, 0.33, 1)", "least_direct_gap_with_spin_orbit_eV": 2.64}, "measured": ["Measured: band gap 1.89 eV (diffuse reflectance).", "Measured: band gap 1.9 eV (powder, diffuse reflectance).", "Measured: optical gap 1.9 eV (roughly, at an unstated temperature, by diffuse reflectance)."], "ground_state": {"method": "r²SCAN", "program": "dft", "energy_above_hull_meV_per_atom": 0, "band_gap_eV": 1.83, "magnetic_order": "none"}, "notes_on_the_results": {"notes": ["Other k-points, in another valley or along a flat band, lie so near an edge in energy that whether the gap is direct is too close to tell. Taken at face value, the valence band is 0.02 eV lower at the zone-boundary point k = (0.5, 0.5, 0.5) than at a point near k = (0.5, 0.33, 0.92), and the conduction band is 0.10 eV higher at a point near k = (0.5, 0.1, 0.5) than at the zone-boundary point k = (0.5, 0, 0).", "On 24 k-points, with the screening and the empty bands cut off at 100 eV, G₀W₀'s gap is an unconverged 2.69 eV between the two states that form the edges with the basis correction, but before the bands mix. Extrapolating the mesh, from 12 and 24 points, changes that by +0.01 eV. The DFT code's own correction for the incomplete basis, taken from two further runs on that finer mesh, one without it and one with it and with the program's own choice of bands and screening cutoff, changes it by −0.01 eV. The self-energy's off-diagonal terms, which let the bands mix, are from one more run on that mesh, with more bands, and change the gap by −0.08 eV. An edge lies between the mesh's points, where the correction is interpolated. The numerical error is about ±0.27 eV, mostly from the basis. The basis's share of that error isn't measured for this crystal, but is taken as 40% of the correction, and at least 0.25 eV. That of the mixing is taken as 1% of the gap.", "r²SCAN can mix the empty f levels of La with the d levels, which the off-diagonal terms can undo.", "The weights Z, the gaps between the same states and any remark on the bands' order are for the states before they mix.", "The compact f levels of La converge very slowly with the basis in GW, so where they form a band edge, the gap rests on the DFT code's correction for that basis, and may be off by a few tenths of an eV.", "Spin–orbit coupling changes r²SCAN's gap by under 0.02 eV.", "The quasiparticle equation is linearised, but for the off-diagonal terms' effect, which is the difference between its roots with and without them. The weights Z are from the runs without the basis correction.", "The DFT code gives the quasiparticle levels and their correction for the basis, and our own scripts extrapolate them in k-points and interpolate them onto a denser mesh of k-points."]}, "run_times": {"this_property": ["G₀W₀@r²SCAN quasiparticle energies with their ground state, 2 runs (11 atoms, 587 bands, 100 eV screening cutoff): 54 s (12 k-points) and 2.4 min (24 k-points) on 4 vCPUs (AMD EPYC).", "r²SCAN single point with band energies, 2 runs (11 atoms, 48 k-points): 11 s (bands at 2 k-points) and 12 s (bands at 7 k-points) on 4 vCPUs (AMD EPYC).", "G₀W₀@r²SCAN quasiparticle energies without the basis correction, with their ground state (11 atoms, 24 k-points, 587 bands, 100 eV screening cutoff): 1.9 min on 4 vCPUs (Intel Xeon).", "G₀W₀@r²SCAN quasiparticle energies with the basis correction, with their ground state (11 atoms, 24 k-points, 407 bands, 100 eV screening cutoff): 96 s on 4 vCPUs (Intel Xeon).", "G₀W₀@r²SCAN quasiparticle energies with the basis correction and off-diagonal terms, with their ground state (11 atoms, 24 k-points, 499 bands, 100 eV screening cutoff): 8.2 min on 4 vCPUs (Intel Xeon).", "r²SCAN+SOC single point with band energies (11 atoms, 48 k-points, with a search for the band edges over many further k-points): 24 s on 16 vCPUs (AMD EPYC).", "Together these used 68 vCPU-minutes."]}}